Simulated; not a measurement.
{"formula": "Ti2Mn2Sn", "space_group": "Cmmm", "property": "relaxed structure and formation energy", "method": {"name": "r²SCAN", "program": "dft", "known_error": "On magnetic metals in our tests, it missed measured formation enthalpies by 0.08 eV per atom and volumes by 2% on average. Its competing phases and elements may have used any of our builds. Put on one zero, their energies agreed within 0.13 meV per atom in nine of ten, but about one magnetic run in fifty ended in another state."}, "notes": ["The values with spin–orbit coupling rest on a further run, with no atom moved and the spins started along c. All the others leave it out.", "The hull is built from a list of measured and predicted phases of these elements, in the same method. Most of those were relaxed by a learned potential and then loosely by DFT, which in a few left the potential's cell as it was.", "In our tests the cohesive energies of 22 transition metals missed by 0.4 eV per atom on average, and a compound carries its elements' errors in proportion.", "The states at the Fermi level are averaged over about 0.1 eV.", "Our list of phases has no other structure of this formula, so none was compared.", "r²SCAN puts grey tin, the reference for Sn, about 0.1 eV per atom too far below white tin, the metal (against the real difference in Mehl et al., arXiv:2010.07168). So a metal's formation energy can be about 0.1 eV too high for each Sn atom, as our fit to measured intermetallics also finds, with a wide scatter. That changes its energy above the hull only where elemental Sn is a competing phase.", "r²SCAN can give a metal moments that are too large, or that the real one lacks, and can choose the wrong order.", "r²SCAN's large moments on Mn made several metals' volumes over 5% too large in our tests."], "values": {"formation_energy_eV_per_atom": -0.072, "energy_above_hull_meV_per_atom": 166, "cohesive_energy_eV_per_atom": 3.89, "band_gap_eV": 0.0, "states_at_fermi_level_per_eV_per_atom": 0.74, "unenhanced_sommerfeld_coefficient_mJ_per_K2_per_mol_of_atoms": 1.75, "density_g_per_cm3": 6.24, "volume_Å3_per_atom": 17.26, "magnetic_order": "ferrimagnetic", "kind_of_order_is_decided_in_this_method": true, "net_moment_μB_per_formula_unit": 4.09, "formation_energy_with_spin_orbit_eV_per_atom": -0.072, "band_gap_with_spin_orbit_eV": 0.0, "states_at_fermi_level_with_spin_orbit_per_eV_per_atom": 0.75, "dimensions_of_bonding": 3, "is_polar": false, "nearest_neighbours_Å": {"Mn–Mn": 2.52, "Mn–Sn": 2.65, "Ti–Mn": 2.68}, "neighbours": {"Ti": "6 Mn (4 at 2.68 and 2 at 2.78 Å), 2 Ti at 3.13 Å and 4 Sn at 3.16 Å", "Mn": "4 Mn (2 at 2.52 and 2 at 3.13 Å), 1 Sn at 2.65 Å and 6 Ti (4 at 2.68 and 2 at 2.78 Å)", "Sn": "2 Mn at 2.65 Å (180° apart), 2 Sn at 3.13 Å and 8 Ti at 3.16 Å [distorted cuboctahedron]"}, "lowest_mixture_of_other_formulas": [{"formula": "Mn2TiSn", "space_group": "Fm-3m", "share_of_atoms": 0.4, "formation_energy_eV_per_atom": -0.228, "structure_is_by_analogy": true}, {"formula": "TiMn2", "space_group": "Cmcm", "share_of_atoms": 0.3, "formation_energy_eV_per_atom": -0.107, "structure_is_from": "the Materials Project"}, {"formula": "Ti2Sn", "space_group": "P6_3/mmc", "share_of_atoms": 0.3, "formation_energy_eV_per_atom": -0.382, "structure_is_from": "the Materials Project"}], "energy_above_that_mixture_meV_per_atom": 166, "lower_form_from_the_search_of_magnetic_orders": {"space_group": "Cmmm", "cell": {"a": 4.359, "b": 13.738, "c": 2.896}, "sites": [["Ti", "4i", 0, 0.1113, 0], ["Mn", "4j", 0, 0.2976, 0.5], ["Sn", "2c", 0.5, 0, 0.5]]}}, "structure": {"cell": {"a": 4.047, "b": 13.606, "c": 3.134}, "sites": [["Ti", "4i", 0, 0.1366, 0], ["Mn", "4j", 0, 0.3051, 0.5], ["Sn", "2c", 0.5, 0, 0.5]], "relaxed_in": "r²SCAN", "before_relaxation": {"source": "a guess, made by putting other elements into a known structure and scaling its cell", "space_group": "Cmmm", "cell": {"a": 3.644, "b": 13.284, "c": 3.357}, "sites": [["Ti", "4i", 0, 0.1445, 0], ["Mn", "4j", 0, 0.3164, 0.5], ["Sn", "2c", 0.5, 0, 0.5]]}}, "notes_on_the_results": {"notes": ["DFT reaches this structure both by itself and after a learned potential has taken the relaxation's first steps. No distortion of lower symmetry was looked for, except any that an order of spins or orbitals brings, so the crystal may be unstable against one.", "The search of magnetic orders also led to another form, with space group Cmmm and 17.34 Å³ per atom, which is 30 meV per atom lower, and which the energy above the hull doesn't count. That form is ferrimagnetic, with moments of up to 3.63 μB within atomic spheres.", "Neighbours in that form: Ti has 3 Ti (2 at 2.90 and 1 at 3.06 Å), 6 Mn (4 at 2.90 and 2 at 2.94 Å) and 4 Sn at 3.03 Å. Mn has 4 Mn (2 at 2.54 and 2 at 2.90 Å), 1 Sn at 2.78 Å and 6 Ti (4 at 2.90 and 2 at 2.94 Å). Sn has 2 Mn at 2.78 Å, 2 Sn at 2.90 Å and 8 Ti at 3.03 Å [cuboctahedron].", "The other values and the later notes are of the crystal, and not of that form.", "The formation energy is relative to ω-Ti (lower in r²SCAN than its usual form), antiferromagnetic δ-Mn (lower in r²SCAN than its usual form) and grey Sn."]}, "run_times": {"relaxation_and_ground_state": ["The learned potential PET-OMat, first guess at the structure, which DFT may not use (5 atoms): 10 s on 4 vCPUs (AMD EPYC).", "r²SCAN single point, 6 runs (5 atoms, spin-polarised): from 16 s to 39 s (both of those: 120 k-points) on 4 vCPUs (AMD EPYC), summing to 3.2 min.", "r²SCAN relaxation, 9 runs (spin-polarised): from 13 s (10 atoms, 216 k-points, 4 steps) to 45 s (10 atoms, 216 k-points, 13 steps) on 16 vCPUs (AMD EPYC), summing to 3.5 min.", "r²SCAN relaxation, 2 runs (5 atoms, spin-polarised): 15 s (168 k-points, 3 steps) and 22 s (160 k-points, 6 steps) on 4 vCPUs (AMD EPYC).", "r²SCAN single point, 13 runs (spin-polarised): from 14 s (5 atoms, 576 k-points, light settings) to 35 s (10 atoms, 288 k-points, light settings) on 4 vCPUs (AMD EPYC), summing to 4.6 min.", "r²SCAN single point, 12 runs (spin-polarised): from 11 s (10 atoms, 320 k-points, light settings) to 23 s (10 atoms, 540 k-points) on 16 vCPUs (AMD EPYC), summing to 3.0 min.", "r²SCAN single point with band energies (5 atoms, 960 k-points, bands at 418 k-points, spin-polarised): 17 s on 16 vCPUs (AMD EPYC).", "r²SCAN single point with density of states (5 atoms, 256 k-points, 2,048-point k-mesh for the density of states, spin-polarised): 12 s on 16 vCPUs (AMD EPYC).", "r²SCAN+SOC single point with density of states (5 atoms, 256 k-points, 2,048-point k-mesh for the density of states): 20 s on 16 vCPUs (AMD EPYC).", "Together these used 2.5 vCPU-hours."]}}